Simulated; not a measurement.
{"formula": "Bi2ZnF12", "space_group": "P-1", "property": "dielectric response", "method": {"name": "r²SCAN perturbation theory for the field, and r²SCAN+rVV10 finite displacements for the vibrations, at 0 K", "program": "dft", "known_error": "In our tests of r²SCAN on salts of Pb or Bi, without spin–orbit coupling, the static permittivity was typically 17% from the measured one and up to 68% (12 crystals), and no electronic permittivity under 10 was compared with a measurement."}, "notes": ["The indices and the reflectance, at normal incidence, hold well below the gap and above the vibrations, and the polarisability is by Clausius and Mossotti's relation. A single permittivity is a mean over directions, and the single index and the reflectance follow from the mean electronic permittivity. The principal indices are listed lowest first, and the birefringence is their spread.", "Tensors have x along a and y in the plane of a and b, and a Born tensor is that of the atom at its site's listed position, with a row for each direction of the field. An element's sites are numbered in the structure's order.", "The listed frequencies are harmonic, at Γ and transverse, with each degenerate set given once. Stability away from Γ wasn't calculated.", "The remaining notes are on the crystal's structure and ground state.", "The gap of a halide in r²SCAN+rVV10 is typically 25 to 35% too narrow, by our tests."], "values": {"static_permittivity": 6.5, "electronic_permittivity": 2.68, "ionic_permittivity": 3.83, "refractive_index": 1.64, "principal_refractive_indices": [1.63, 1.637, 1.641], "birefringence": 0.011, "reflectance_below_the_gap": 0.058, "electronic_polarisability_Å3_per_formula_unit": 17.1, "static_permittivity_tensor": [[6.13, -0.05, -0.29], [-0.05, 6.34, 0.01], [-0.29, 0.01, 7.04]], "electronic_permittivity_tensor": [[2.66, 0, -0.01], [0, 2.69, -0.01], [-0.01, -0.01, 2.68]], "born_charges_e": [{"site": "Bi", "mean": 4.15, "tensor": [[4.16, 0.05, 0.13], [-0.08, 3.99, 0.08], [-0.26, 0.05, 4.29]]}, {"site": "Zn", "mean": 2.52, "tensor": [[2.42, -0.09, -0.3], [0.06, 2.74, -0.08], [0.29, -0.07, 2.41]]}, {"site": "F1", "mean": -1.03, "tensor": [[-0.73, 0.1, 0.1], [0.1, -1.38, -0.56], [0.07, -0.5, -0.98]]}, {"site": "F2", "mean": -0.78, "tensor": [[-0.71, 0.04, -0.15], [0.06, -0.65, 0.07], [-0.16, 0.07, -0.98]]}, {"site": "F3", "mean": -1.05, "tensor": [[-1.29, -0.44, 0.41], [-0.41, -0.9, 0.29], [0.37, 0.27, -0.96]]}, {"site": "F4", "mean": -1.01, "tensor": [[-1.06, 0.33, -0.41], [0.31, -0.88, 0.33], [-0.37, 0.3, -1.11]]}, {"site": "F5", "mean": -0.79, "tensor": [[-0.72, 0.11, 0.11], [0.16, -0.81, -0.14], [0.16, -0.19, -0.83]]}, {"site": "F6", "mean": -0.75, "tensor": [[-0.85, -0.14, -0.04], [-0.17, -0.75, -0.03], [0.03, 0.03, -0.64]]}], "infrared_active_frequencies_cm-1": [95, 99, 108, 121, 138, 153, 161, 165, 182, 194, 213, 229, 281, 294, 313, 469, 479, 517, 581, 587, 594], "permittivity_that_each_adds": [0.23, 0.02, 0.08, 0.59, 0.6, 0.47, 0.3, 0.39, 0.08, 0.24, 0.02, 0.06, 0.09, 0.14, 0.05, 0.12, 0.1, 0.13, 0.04, 0.04, 0.05], "other_optical_frequencies_cm-1": [66, 68, 83, 117, 127, 148, 165, 175, 180, 215, 238, 246, 261, 275, 289, 431, 439, 553, 581, 588, 599], "highest_polar_longitudinal_frequency_cm-1": 616}, "structure": {"cell": {"a": 4.99, "b": 5.457, "c": 8.587, "alpha": 74.2, "beta": 89.67, "gamma": 63.41}, "sites": [["Bi", "2i", 0.2636, 0.518, 0.7262], ["Zn", "1a", 0, 0, 0], ["F", "2i", 0.0074, 0.2577, 0.127], ["F", "2i", 0.0521, 0.2469, 0.4632], ["F", "2i", 0.0594, 0.2593, 0.8004], ["F", "2i", 0.4497, 0.7513, 0.0583], ["F", "2i", 0.4444, 0.7496, 0.38], ["F", "2i", 0.4662, 0.7589, 0.7134]], "relaxed_in": "r²SCAN+rVV10", "starting_structure": "a guess, made by putting other elements into another crystal's structure, and relaxing or resizing it with learned potentials"}, "ground_state": {"method": "r²SCAN+rVV10", "program": "dft", "energy_above_hull_meV_per_atom": 0, "magnetic_order": "none"}, "notes_on_the_results": {"notes": ["Light that passes straight through the layers has indices of 1.632 and 1.640, which differ by 0.009.", "For a field straight across the layers the static permittivity is 7.04. Of the 3.83 that the ions add to the mean permittivity, 0.60 comes from the vibration at 138 cm⁻¹ (kinetic energy 74% F and 24% Zn), 0.59 from that at 121 cm⁻¹ (89% F) and 0.47 from that at 153 cm⁻¹ (82% F and 12% Zn). The lowest vibration that adds 0.1 or more is at 95 cm⁻¹ (75% F and 23% Zn), and adds 0.23. The polar vibrations' mean frequency, weighted by what each adds and taken over inverse squares, is 151 cm⁻¹.", "The lowest optical vibration's kinetic energy is 72% Bi and 28% F, and the highest one's 89% F and 11% Bi.", "The structure's symmetry forbids piezoelectricity."]}, "run_times": {"this_property": ["r²SCAN+rVV10 finite-difference Γ-point phonons with their ground state (15 atoms, 80 k-points): 2.4 min on 16 vCPUs (AMD EPYC).", "r²SCAN DFPT permittivity and Born charges with their ground state (15 atoms, 80 k-points, further k-points of its own for the field's response): 25 s on 16 vCPUs (AMD EPYC).", "Together these used 45 vCPU-minutes."]}}